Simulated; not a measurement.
{"title": "NH₃(g) → NH₂* + H*, at an adatom and the nearest rest atom (bare In and bare In) on InN(0001)-2×2 with In adatoms", "sort": "dissociative adsorption", "process": "epitaxy on InN from the vapour, or its doping, pretreatment or contamination", "equation": "NH₃(g) → NH₂* + H*", "surface": "InN(0001)-2×2 with In adatoms: the face that ends in In, with one adatom over a second-layer atom (the T4 site) and one rest atom in each 2×2 unit. It is clean. The site is an adatom and the nearest rest atom (In and In), which are bare. In the equation, * marks a group on the surface.", "molecules": ["ammonia"], "series": [{"series": "dissociative adsorption, as the crystal changes (reaction: NH₃(g) → NH₂* + H*; face: (0001)-2×2 with metal adatoms; cover of the other sites: none; site: an adatom and the nearest rest atom)", "what_changes": "the crystal", "here": "InN, at an adatom and the nearest rest atom (bare In and bare In)"}, {"series": "dissociative adsorption, as the reaction changes (crystal: InN; face: (0001)-2×2 with metal adatoms; cover of the other sites: none; at an adatom and the nearest rest atom (bare In and bare In))", "what_changes": "the reaction", "here": "NH₃(g) → NH₂* + H*"}, {"series": "dissociative adsorption, as the face changes (reaction: NH₃(g) → NH₂* + H*; crystal: InN; cover of the other sites: none)", "what_changes": "the face", "here": "(0001)-2×2 with metal adatoms, at an adatom and the nearest rest atom (bare In and bare In)"}], "method": {"slab": "The slab has 8 atomic layers, and was built at the bulk's r²SCAN+rVV10 lattice constants. Its lowest two layers are held, as is the underside's ending of H on three dangling bonds in four and BF₃ on the fourth. The top's reconstruction and cover were chosen, and weren't tested against others. For this record DFT relaxed all but the 45 held atoms of the slab's 120 (In₅₁B₃N₄₈H₉F₉), in a periodic cell of 12.25 by 12.25 Å at 120° (1.30 nm²) that is 30 Å high.", "dft": "Plane-wave PAW DFT in our DFT code, with a cutoff of 570 eV (around which the plane waves fade out), a 2×2 mesh of k-points shifted from Γ by 0.5 and 0.5 of a step, Gaussian smearing of 0.02 eV and a dipole correction. Each gas is one molecule in a box, at the same cutoff. Structures were converged on r²SCAN+rVV10's own forces, to 0.03 eV/Å unless a doubt says otherwise, by our optimiser, in which a learned potential only chooses the next point. Each energy is then a single point with a search for lower electronic states, magnetic ones included. The values in HSE06-D3(BJ), rev-vdW-DF2 and RPBE are such single points on r²SCAN+rVV10's structures, and not those methods' own minima or saddles. RPBE has no dispersion term, so can put a state that dispersion binds, as it does a large adsorbed molecule, far too high.", "search": "Paths were searched with the potential PET-MAD (PET-MAD-S 1.6, learned from r²SCAN without spin), with D3(BJ) added. From 2 choices of reacting atoms it relaxed 97 poses with the bonds half made, tried to climb from 3 of them to saddles, and drove the bonds from 10 other starts, and found 12 paths, repeats included. The choices were of these sorts: NH₂ goes to the In adatom and H to the In rest atom; NH₂ goes to the In rest atom and H to the In adatom. 2 of the lowest paths were then tried in DFT. The record gives one that runs downhill from the gas if there is one, and otherwise the lowest, preferring those without side reactions. Each saddle has a negative curvature in DFT, and was followed down on both sides. A lower path, or another reaction altogether, may exist. Any barrier between the gas and the path's start wasn't searched for in DFT.", "zero_point_terms": "They are harmonic, from the vibrations of 12 atoms at and around the reacting bonds, with all the others held. Each is for r²SCAN+rVV10's own states, and needn't suit a method whose value is between others.", "warnings": "The optimiser's points go through the program's interface for dynamics, which can warn of a trajectory's energy whenever the search jumps to an unrelated structure. A real change of electronic state at a given structure shows against its single point, and is then listed as a doubt."}, "known_errors": ["This sort of step missed our check against measurements. Against 3 measured activation energies of hydrides' and HCl's sticking on Si(001) and Ge(001), with zero-point terms added and the lowest of our mechanisms for each, r²SCAN+rVV10 was off by 0.33 eV on average (98% of their mean size), and too low in each. On the same structures the error was 0.26 eV (77%) in HSE06-D3(BJ), 0.21 eV (62%) in rev-vdW-DF2, 0.19 eV (57%) in RPBE. An apparent activation energy of sticking is only a rough measure of the saddle's energy from the gas.", "In 94 random steps of this kind, a second search with two to four times the tries found a path more than 0.1 eV lower, or one with no barrier, in 6, where barriers averaged 1.0 eV. Six slower ones hadn't ended, and neither search can find a mechanism that wasn't among its routes.", "On our structures, mostly of non-metals, VASP's single points repeated 133 of r²SCAN+rVV10's barriers to 0.008 eV on average (1% of their mean size), and 159 reaction energies to 0.012 eV (1%). A finer k-mesh moved such values by under 0.01 eV on average (under 1%), and by 0.17 eV at most.", "Energies are electronic ones, extrapolated to no smearing, with no zero-point, thermal or entropy terms and no spin–orbit coupling. They hold for this slab and coverage, and the slab's size wasn't varied for this case."], "doubts": ["Some of these results are doubtful; see the notes after them."], "reacting_bonds": {"site_and_mechanism": "NH₂ goes to the In rest atom and H to the In adatom", "bonds_to_form": ["N121–In3", "H122–In119"], "bonds_to_break": ["N121–H122"]}, "outcome": "One saddle was found on the path.", "values": [{"quantity": "barrier", "definition": "The energy of the saddle less that of the path's start.", "eV": {"r²SCAN+rVV10": 1.51, "HSE06-D3(BJ)": 1.63, "rev-vdW-DF2": 1.41, "RPBE": 1.48}, "agreement": "The slab's 3 methods with dispersion span 0.22 eV, or 15% of r²SCAN+rVV10's value.", "zero_point_term_to_add_eV": {"r²SCAN+rVV10": -0.23}}, {"quantity": "saddle's energy from the gas", "definition": "The energy of the saddle less that of the reactants apart. It's negative where the saddle lies below the gas's level.", "eV": {"r²SCAN+rVV10": 0.09, "HSE06-D3(BJ)": 0.16, "rev-vdW-DF2": 0.24, "RPBE": 0.76}, "agreement": "The slab's 3 methods with dispersion agree on the sign, and span 0.15 eV. RPBE, without dispersion, has the same sign as r²SCAN+rVV10.", "zero_point_term_to_add_eV": {"r²SCAN+rVV10": -0.13}}, {"quantity": "reverse barrier", "definition": "The energy of the saddle less that of the path's end.", "eV": {"r²SCAN+rVV10": 1.59, "HSE06-D3(BJ)": 1.65, "rev-vdW-DF2": 1.46, "RPBE": 1.55}, "agreement": "The slab's 3 methods with dispersion span 0.19 eV, or 12% of r²SCAN+rVV10's value.", "zero_point_term_to_add_eV": {"r²SCAN+rVV10": -0.08}}, {"quantity": "adsorption energy", "definition": "The energy of the path's start less that of the reactants apart. It's negative where the gas binds, before it reacts. Only places near the reacting sites were searched.", "eV": {"r²SCAN+rVV10": -1.42, "HSE06-D3(BJ)": -1.47, "rev-vdW-DF2": -1.17, "RPBE": -0.71}, "agreement": "The slab's 3 methods with dispersion agree on the sign, and span 0.30 eV, or 21% of r²SCAN+rVV10's value. RPBE, without dispersion, has the same sign as r²SCAN+rVV10.", "zero_point_term_to_add_eV": {"r²SCAN+rVV10": 0.1}}, {"quantity": "reaction energy"}], "rate_constants": {"about": "log₁₀ of rates in s⁻¹ over one saddle at one site, by harmonic transition-state theory. Each takes its method's energies, and r²SCAN+rVV10's quantum vibrations of the atoms that the zero-point terms cover, with those under 50 cm⁻¹ raised to that. The spread is that of the methods with dispersion. It isn't the whole error, since tunnelling, other paths, anharmonic motion and the other atoms' entropy are left out. None is given where a barrier is too low for the theory, or from a molecule that the method binds by under 3kT. They haven't been checked against measurements, and aren't rates of growth or etching.", "tables": [{"of": "From the gas over the saddle. It's for a free site and an ideal gas at 1 Torr, and holds while adsorbed molecules mostly desorb again. None is given where they would mostly fill the site.", "rates": [{"celsius": 400, "log10_per_second": {"r²SCAN+rVV10": 2.3, "HSE06-D3(BJ)": null, "rev-vdW-DF2": 1.2, "RPBE": -2.7}}, {"celsius": 550, "log10_per_second": {"r²SCAN+rVV10": 2.4, "HSE06-D3(BJ)": 2.0, "rev-vdW-DF2": 1.5, "RPBE": -1.7}, "spread_in_decades": 0.9}, {"celsius": 700, "log10_per_second": {"r²SCAN+rVV10": 2.5, "HSE06-D3(BJ)": 2.1, "rev-vdW-DF2": 1.7, "RPBE": -1.0}, "spread_in_decades": 0.8}]}, {"of": "From the path's start over the saddle. The molecule can desorb instead, so this doesn't rank gases by how readily they react.", "rates": [{"celsius": 400, "log10_per_second": {"r²SCAN+rVV10": 2.5, "HSE06-D3(BJ)": 1.6, "rev-vdW-DF2": 3.2, "RPBE": 2.7}, "spread_in_decades": 1.6}, {"celsius": 550, "log10_per_second": {"r²SCAN+rVV10": 4.3, "HSE06-D3(BJ)": 3.6, "rev-vdW-DF2": 4.9, "RPBE": 4.5}, "spread_in_decades": 1.3}, {"celsius": 700, "log10_per_second": {"r²SCAN+rVV10": 5.6, "HSE06-D3(BJ)": 4.9, "rev-vdW-DF2": 6.1, "RPBE": 5.7}, "spread_in_decades": 1.2}]}, {"of": "Backwards from the path's end over the saddle.", "rates": [{"celsius": 400, "log10_per_second": {"r²SCAN+rVV10": 1.9, "HSE06-D3(BJ)": 1.4, "rev-vdW-DF2": 2.8, "RPBE": 2.2}, "spread_in_decades": 1.4}, {"celsius": 550, "log10_per_second": {"r²SCAN+rVV10": 4.0, "HSE06-D3(BJ)": 3.6, "rev-vdW-DF2": 4.8, "RPBE": 4.3}, "spread_in_decades": 1.2}, {"celsius": 700, "log10_per_second": {"r²SCAN+rVV10": 5.5, "HSE06-D3(BJ)": 5.2, "rev-vdW-DF2": 6.2, "RPBE": 5.7}, "spread_in_decades": 1.0}]}]}, "notes": ["In HSE06-D3(BJ) the total moment of the path's end doesn't fit the number of electrons, since levels are partly filled over the k-points. A state with a gap may lie lower in that method.", "In rev-vdW-DF2 the atoms' moments differ much from r²SCAN+rVV10's in the surface before the step.", "RPBE's values are less sure, since the program warned of the path's end (changed spin).", "In RPBE the atoms' moments differ much from r²SCAN+rVV10's in the surface before the step."], "states": {"about": "All of these are r²SCAN+rVV10's, unless a key names another method. An atom's number is its place in the cell, and a bonded neighbour is any atom within about 1.3 times the sum of the covalent radii, which at a saddle can be a mere contact. Energies count from the surface before the step, with any arriving gas far away. An imaginary wavenumber is from DFT's curvature along a direction that the optimiser's model gave, so its size is a lower limit. Stiff vibrations are the harmonic ones above 1300 cm⁻¹, of the atoms around the reacting bonds alone. Atoms' moments are Hirshfeld's. A slab's gap and edges are those of the whole thin slab at its k-points, surface states and underside included, so they aren't the material's own. Those points omit Γ, so they can overstate even the slab's gap, and serve only to compare states. Where a molecule has no bound empty level, its LUMO is a state of its box. The dipole is the whole cell's, and is positive where its positive end is on top.", "in_order": [{"state": "the surface before the step", "is": "a minimum", "bonded_neighbours_Å": {"In3": "N17 2.11, N15 2.11, N13 2.11", "In119": "In1 2.82, In4 2.84, In6 2.84"}, "bader_charges_e": {"In3": 1.45, "In119": 0.04}, "gap_eV": {"r²SCAN+rVV10": 0.1, "HSE06-D3(BJ)": 0.28}, "band_edges_from_the_vacuum_eV": {"r²SCAN+rVV10": {"highest_filled": -4.46, "lowest_empty": -4.36}, "HSE06-D3(BJ)": {"highest_filled": -4.49, "lowest_empty": -4.21}}, "dipole_e_Å": 1.6}, {"state": "the arriving gas", "is": "a molecule of NH₃", "lengths_Å": {"N121–H122": 1.01}, "stiff_vibrations_per_cm": [1670, 1670, 3475, 3593, 3595], "bonded_neighbours_Å": {"N121": "H124 1.01, H122 1.01, H123 1.01", "H122": "N121 1.01"}, "bader_charges_e": {"N121": -1.05, "H122": 0.35}, "homo_lumo_gap_eV": {"r²SCAN+rVV10": 6.24, "HSE06-D3(BJ)": 6.76}}, {"state": "the path's start", "is": "a minimum", "energy_eV": -1.42, "lengths_Å": {"N121–In3": 2.27, "H122–In119": 3.19, "N121–H122": 1.02}, "stiff_vibrations_per_cm": [1609, 1610, 3358, 3475, 3479], "bonded_neighbours_Å": {"In3": "N17 2.14, N15 2.14, N13 2.14, N121 2.27", "In119": "In4 2.81, In1 2.83, In6 2.84", "N121": "H124 1.02, H122 1.02, H123 1.02, In3 2.27", "H122": "N121 1.02"}, "bader_charges_e": {"In3": 1.57, "In119": -0.03, "N121": -1.17, "H122": 0.4, "sum over the atoms from the gas": 0.05}, "gap_eV": {"r²SCAN+rVV10": 0.12, "HSE06-D3(BJ)": 0.33}, "dipole_e_Å": 1.79}, {"state": "the saddle", "is": "a saddle", "energy_eV": 0.09, "lengths_Å": {"N121–In3": 2.13, "H122–In119": 2.15, "N121–H122": 1.73}, "angles_deg": {"H122–N121–In3": 103, "N121–H122–In119": 128}, "imaginary_wavenumber_per_cm": 1033, "stiff_vibrations_per_cm": [1517, 3431, 3537], "bonded_neighbours_Å": {"In3": "N121 2.13, N15 2.16, N17 2.17, N13 2.18", "In119": "H122 2.15, In6 2.81, In4 2.83, In1 3.01", "N121": "H124 1.02, H123 1.02, In3 2.13", "H122": "In1 2.07, In119 2.15"}, "bader_charges_e": {"In3": 1.58, "In119": 0.19, "N121": -1.19, "H122": -0.15, "sum over the atoms from the gas": -0.64}, "gap_eV": {"r²SCAN+rVV10": 0.11, "HSE06-D3(BJ)": 0.29}, "dipole_e_Å": 1.73, "other_bonds_since_the_reactants": "In1–H122 formed"}, {"state": "the path's end", "is": "a minimum", "energy_eV": -1.49, "lengths_Å": {"N121–In3": 2.19, "H122–In119": 2.14, "N121–H122": 3.04}, "stiff_vibrations_per_cm": [1333, 1533, 3406, 3493], "bonded_neighbours_Å": {"In3": "N15 2.16, N13 2.16, N17 2.16, N121 2.19", "In119": "H122 2.14, N121 2.29, In6 2.96", "N121": "H124 1.02, H123 1.02, In3 2.19, In119 2.29", "H122": "In1 1.84, In119 2.14"}, "bader_charges_e": {"In3": 1.56, "In119": 0.49, "N121": -1.28, "H122": -0.44, "sum over the atoms from the gas": -1.0}, "moments_muB": {"cell": 1.0, "In119": 0.43, "In6": 0.2}, "gap_eV": {"r²SCAN+rVV10": 0.0, "HSE06-D3(BJ)": 0.0}, "dipole_e_Å": 1.73, "other_bonds_since_the_reactants": "In1–H122 and In119–N121 formed, and In1–In119 and In4–In119 parted"}]}, "structures": {"about": "Positions in Å of the reacting groups and the atoms that hold them, with the vacuum along +z. The slab is periodic in its plane, so two bonded atoms may be printed a cell apart. The minima and saddles are r²SCAN+rVV10's.", "the path's start": "In1 4.08 0.00 17.41; In3 1.02 1.77 17.13; In4 7.14 1.78 17.42; In6 4.09 3.54 17.40; N13 2.06 -0.02 16.59; N15 -1.05 1.77 16.59; N17 2.06 3.56 16.60; In119 5.11 1.77 19.37; N121 1.03 1.77 19.41; H122 1.96 1.54 19.75; H123 0.36 1.07 19.76; H124 0.76 2.69 19.76", "the saddle": "In1 4.06 0.05 17.34; In3 1.03 1.75 17.30; In4 7.15 1.72 17.38; In6 4.05 3.59 17.33; N13 2.05 -0.02 16.55; N15 -1.02 1.77 16.62; N17 2.03 3.55 16.59; In119 5.15 1.99 19.37; N121 1.71 1.46 19.30; H122 3.32 0.89 19.08; H123 1.20 0.72 19.79; H124 1.70 2.28 19.90", "the path's end": "In1 4.06 0.01 17.31; In3 1.00 1.77 17.24; In4 7.14 1.77 16.89; In6 4.07 3.54 17.39; N13 2.04 -0.01 16.58; N15 -1.06 1.77 16.61; N17 2.05 3.54 16.58; In119 3.51 2.24 19.99; N121 1.35 1.75 19.40; H122 4.03 0.35 19.12; H123 1.06 0.84 19.77; H124 0.72 2.44 19.83"}, "notes_on_the_results": {"doubts": ["A lower electronic state turned up at the path's end, and was relaxed there. The path itself was followed in a higher one.", "In the path's end the total moment doesn't fit the number of electrons, since levels are partly filled. That is no true spin state of one reacting site.", "The program warned of the electronic state or energy of the path's end (changed spin)."]}, "run_times": ["relaxations with the learned potential PET-MAD and D3(BJ) (120 atoms): 31 s on 8 vCPUs (AMD EPYC).", "search for the step's paths with the learned potential PET-MAD and D3(BJ) (124 atoms): 910 s on 16 vCPUs (Intel Xeon).", "r²SCAN+rVV10 relaxation in our DFT code, with the learned potential PET-MAD choosing the steps, 3 runs (120 to 124 atoms): 112 to 789 s each on 16 vCPUs (AMD EPYC).", "r²SCAN+rVV10 single point in our DFT code, with a search for lower electronic states, 6 runs (120 to 124 atoms): 399 to 5,209 s each on 16 vCPUs (AMD EPYC, Intel Xeon, Intel Xeon 6975P-C).", "r²SCAN+rVV10 relaxation of a molecule in our DFT code, with the learned potential PET-MAD choosing the steps (4 atoms): 22 s on 8 vCPUs (AMD EPYC).", "r²SCAN+rVV10 single point of a molecule in our DFT code, with a search for lower electronic states (4 atoms): 16 s on 8 vCPUs (AMD EPYC).", "r²SCAN+rVV10 search for saddles and their ends in our DFT code, with the learned potential PET-MAD choosing the steps (124 atoms): 1,506 s on 16 vCPUs (AMD EPYC).", "rev-vdW-DF2 single point of a molecule in our DFT code, with a search for lower electronic states (4 atoms): 11 s on 8 vCPUs (AMD EPYC).", "RPBE single point of a molecule in our DFT code, with a search for lower electronic states (4 atoms): 7 s on 8 vCPUs (AMD EPYC).", "HSE06-D3(BJ) single point of a molecule in our DFT code, with a search for lower electronic states (4 atoms): 12 s on 8 vCPUs (AMD EPYC).", "rev-vdW-DF2 single point in our DFT code, with a search for lower electronic states (120 atoms): 359 s on 16 vCPUs (AMD EPYC).", "RPBE single point in our DFT code, with a search for lower electronic states (120 atoms): 846 s on 16 vCPUs (Intel Xeon).", "HSE06-D3(BJ) single point in our DFT code, with a search for lower electronic states (120 atoms): 36 s on one H100.", "rev-vdW-DF2 single points on 3 structures in our DFT code, with a search for lower electronic states (124 atoms): 2,841 s on 16 vCPUs (Intel Xeon).", "RPBE single points on 3 structures in our DFT code, with a search for lower electronic states (124 atoms): 1,729 s on 16 vCPUs (AMD EPYC).", "HSE06-D3(BJ) single points on 3 structures in our DFT code, with a search for lower electronic states (124 atoms): 122 s on one H100.", "r²SCAN+rVV10 force constants by finite differences in our DFT code, 4 runs (120 to 124 atoms): 1,024 to 5,562 s each on 16 vCPUs (AMD EPYC, Intel Xeon).", "r²SCAN+rVV10 force constants by finite differences in our DFT code (4 atoms): 49 s on 8 vCPUs (AMD EPYC)."]}